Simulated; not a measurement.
{"formula": "Rh2GeP", "space_group": "P2_1/c", "property": "relaxed structure and formation energy", "method": {"name": "r²SCAN", "program": "dft", "known_error": "On compounds other than oxides and halides in our tests, it missed measured formation enthalpies by 0.06 eV per atom and volumes by 1.6% on average. Its competing phases and elements may have used any of our builds. Put on one zero, their energies agreed within 0.13 meV per atom in nine of ten, but about one magnetic run in fifty ended in another state."}, "notes": ["A learned potential took the relaxation's first steps, and DFT finished it. No distortion of lower symmetry was looked for, except any that an order of spins or orbitals brings, so the crystal may be unstable against one.", "The hull is built from a list of measured and predicted phases of these elements, in the same method. Most of those were relaxed by a learned potential and then loosely by DFT, which in a few left the potential's cell as it was.", "In our tests the cohesive energies of 22 transition metals missed by 0.4 eV per atom on average, and a compound carries its elements' errors in proportion.", "The states at the Fermi level are averaged over about 0.1 eV.", "A label such as Rh1 counts that element's sites, in the structure's order.", "The formation energy is relative to fcc Rh, diamond Ge and black P (measured enthalpies usually start from red P or else from white P, which lies higher).", "Our list of phases has no other structure of this formula, so none was compared."], "values": {"formation_energy_eV_per_atom": -0.713, "energy_above_hull_meV_per_atom": 0, "cohesive_energy_eV_per_atom": 5.25, "band_gap_eV": 0.0, "states_at_fermi_level_per_eV_per_atom": 0.15, "unenhanced_sommerfeld_coefficient_mJ_per_K2_per_mol_of_atoms": 0.35, "density_g_per_cm3": 8.9, "volume_Å3_per_atom": 14.43, "magnetic_order": "none", "dimensions_of_bonding": 3, "is_polar": false, "nearest_neighbours_Å": {"Rh–P": 2.33, "Rh–Ge": 2.44}, "neighbours": {"Rh1": "4 P at 2.36 to 2.51 Å, 2 Ge at 2.51 and 2.65 Å and 4 Rh (2 at 2.78, 1 at 2.90 and 1 at 2.99 Å)", "Rh2": "2 P at 2.33 and 2.44 Å, 4 Ge (1 at 2.44, 1 at 2.49 and 2 at 2.61 Å) and 3 Rh (2 at 2.80 and 1 at 2.99 Å)", "Ge": "6 Rh at 2.44 to 2.65 Å, 1 Ge at 2.90 Å and 1 P at 2.90 Å [2 more P at 3.44 to 3.45 Å]", "P": "6 Rh at 2.33 to 2.51 Å and 1 Ge at 2.90 Å"}, "lowest_mixture_of_other_formulas": [{"formula": "Rh8Ge5P3", "space_group": "P1", "share_of_atoms": 0.8, "formation_energy_eV_per_atom": -0.686, "structure_is_from": "our own calculations"}, {"formula": "RhP2", "space_group": "P2_1/c", "share_of_atoms": 0.1, "formation_energy_eV_per_atom": -0.741, "structure_is_from": "the Materials Project"}, {"formula": "Rh2P", "space_group": "Fm-3m", "share_of_atoms": 0.1, "formation_energy_eV_per_atom": -0.844, "structure_is_from": "the Materials Project"}], "energy_above_that_mixture_meV_per_atom": -5}, "structure": {"cell": {"a": 6.994, "b": 6.052, "c": 5.456, "beta": 89.95}, "sites": [["Rh", "4e", 0.1062, 0.2055, 0.5025], ["Rh", "4e", 0.3506, 0.6996, 0.9982], ["Ge", "4e", 0.3811, 0.0921, 0.1925], ["P", "4e", 0.1277, 0.5688, 0.3109]], "relaxed_in": "r²SCAN", "before_relaxation": {"source": "a calculated one from the Alexandria database", "space_group": "P2_1/c", "cell": {"a": 7.027, "b": 6.108, "c": 5.505, "beta": 90.02}, "sites": [["Rh", "4e", 0.1041, 0.2054, 0.4999], ["Rh", "4e", 0.3479, 0.6986, 0.9989], ["Ge", "4e", 0.3815, 0.094, 0.1936], ["P", "4e", 0.1276, 0.5672, 0.3111]]}}, "notes_on_the_results": {"notes": ["Through its 4 P, Rh1 shares edges with 5 Rh, and corners with 10 Rh (Rh–P–Rh 77 to 141°). Through its 2 P, Rh2 shares an edge with 1 Rh, and corners with 8 Rh (Rh–P–Rh 72 to 141°). That count leaves out Ge.", "The relaxed crystal is itself among the listed phases, one from Alexandria.", "No lower state came from starting with parallel spins.", "Its electrons could fill whole bands, but these overlap the next by at least 0.88 eV."]}, "run_times": {"relaxation_and_ground_state": ["The learned potential PET-MAD, first guess at the structure, which DFT may not use (16 atoms): 14 s on 4 vCPUs (AMD EPYC).", "r²SCAN single point, 2 runs (16 atoms): 17 s (150 k-points, light settings) and 27 s (48 k-points, spin-polarised) on 4 vCPUs (AMD EPYC).", "r²SCAN single point, 3 runs (16 atoms): from 11 s (150 k-points, spin-polarised, light settings) to 16 s (420 k-points) on 16 vCPUs (AMD EPYC), summing to 40 s.", "r²SCAN relaxation (16 atoms, 160 k-points, 7 steps): 17 s on 16 vCPUs (AMD EPYC).", "r²SCAN single point with band energies (16 atoms, 200 k-points, bands at 272 k-points): 22 s on 16 vCPUs (AMD EPYC).", "Together these used 25 vCPU-minutes."]}}